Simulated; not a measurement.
{"formula": "BaSn2", "space_group": "P-3m1", "property": "relaxed structure and formation energy", "method": {"name": "r²SCAN", "program": "dft", "known_error": "On alloys and other crystals with few anions or none in our tests, it missed measured formation enthalpies by 0.05 eV per atom and volumes by 1.5% on average."}, "notes": ["A learned potential took the relaxation's first steps, and DFT finished it. No distortion of lower symmetry was looked for, except any that an order of spins or orbitals brings, so the crystal may be unstable against one.", "The values with spin–orbit coupling rest on a further run, with no atom moved. All the others leave it out.", "The hull is built from a list of measured and predicted phases of these elements, in the same method. Most of those were relaxed by a learned potential and then loosely by DFT, which in a few left the potential's cell as it was.", "The formation energy is relative to bcc Ba and grey Sn."], "caution": "Some of these results are doubtful; see the notes after them.", "structure": {"cell": {"a": 4.705, "c": 5.623}, "sites": [["Ba", "1a", 0, 0, 0], ["Sn", "2d", "1/3", "2/3", 0.3972]], "relaxed_in": "r²SCAN", "before_relaxation": {"source": "a measured one from the Crystallography Open Database", "space_group": "P-3m1", "cell": {"a": 4.652, "c": 5.546}, "sites": [["Ba", "1a", 0, 0, 0], ["Sn", "2d", "1/3", "2/3", 0.3969]]}}, "values": {"formation_energy_eV_per_atom": -0.697, "energy_above_hull_meV_per_atom": 0, "cohesive_energy_eV_per_atom": 3.55, "band_gap_eV": 0.0, "states_at_fermi_level_per_eV_per_atom": 0.04, "unenhanced_sommerfeld_coefficient_mJ_per_K2_per_mol_of_atoms": 0.08, "density_g_per_cm3": 5.77, "volume_Å3_per_atom": 35.94, "magnetic_order": "none", "formation_energy_with_spin_orbit_eV_per_atom": -0.699, "band_gap_with_spin_orbit_eV": 0.0, "states_at_fermi_level_with_spin_orbit_per_eV_per_atom": 0.03, "dimensions_of_bonding": 3, "is_polar": false, "nearest_neighbours_Å": {"Sn–Sn": 2.95, "Ba–Sn": 3.52}, "neighbours": {"Ba": "6 Sn at 3.52 Å [octahedron, angles 84 to 96°]", "Sn": "3 Sn at 2.95 Å and 3 Ba at 3.52 Å"}, "lowest_mixture_of_other_formulas": [{"formula": "Ba3Sn5", "space_group": "Cmcm", "share_of_atoms": 0.667, "formation_energy_eV_per_atom": -0.723, "structure_is_from": "the Materials Project"}, {"formula": "BaSn3", "space_group": "P6_3/mmc", "share_of_atoms": 0.333, "formation_energy_eV_per_atom": -0.494, "structure_is_from": "the Materials Project"}], "energy_above_that_mixture_meV_per_atom": -51}, "measured": ["Measured at an unlisted temperature: a = 4.652 Å and c = 5.546 Å (Kim and Fässler, Zeitschrift für Kristallographie - New Crystal Structures 223, 325, 2008; COD 8102994). The relaxed volume is 3.7% larger. In the measured cell, the relaxed fractional coordinates put every atom within 0.01 Å of its measured place.", "Measured: volume 34.65 Å³/atom (293 K, diffraction)."], "notes_on_the_results": {"notes": ["The states at the Fermi level are averaged over about 0.1 eV. Its bands overlap so little that this average may be what gives it most of them, so they and the Sommerfeld coefficient are only rough.", "Learned potentials relaxed some other structures of this formula and put them higher, and DFT didn't calculate them. The nearest are in space groups Pnma and I4_1/amd, and are estimated to lie about 65 and 100 meV per atom higher.", "The relaxed crystal is itself among the listed phases, one from the Materials Project, and the Materials Project or the COD lists a sample in its space group.", "No moments survive from a start with parallel spins.", "It has no gap, as the valence and conduction bands overlap, by at least 0.06 eV.", "With spin–orbit coupling it has no gap, as the valence and conduction bands overlap by at least 0.03 eV. Without it there is none, as they overlap by at least 0.06 eV. The two overlaps come from different k-points, so a change in them needn't all be the coupling's.", "Its bands, in r²SCAN, touch or overlap only slightly, and that functional can close a real gap."]}, "run_times": {"relaxation_and_ground_state": ["r²SCAN single point, 3 runs (3 atoms): from 3 s (135 k-points, light settings) to 6 s (135 k-points, spin-polarised, light settings) on 4 vCPUs, summing to 15 s.", "r²SCAN relaxation, 2 runs (3 atoms, 6 steps): 8 s (180 k-points) and 23 s (448 k-points) on 4 vCPUs.", "r²SCAN single point with band energies, 4 runs (3 atoms, 288 k-points): from 5 s (bands at 132 k-points) to 15 s (bands at 726 k-points) on 4 vCPUs, summing to 31 s.", "r²SCAN single point with density of states (3 atoms, 1,470 k-points): 8 s on 4 vCPUs (AMD EPYC).", "r²SCAN+SOC single point with density of states (3 atoms, 1,470 k-points): 28 s on 16 vCPUs (Intel Xeon).", "r²SCAN+SOC single point with band energies (3 atoms, 1,470 k-points, bands at 9 k-points): 9 s on 16 vCPUs (AMD EPYC).", "Together these used 16 vCPU-minutes."]}}